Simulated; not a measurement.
{"formula": "BiAuSeS", "space_group": "R3m", "property": "dielectric response", "method": {"name": "r²SCAN perturbation theory for the field, and r²SCAN+rVV10 finite displacements for the vibrations, at 0 K", "program": "dft", "known_error": "In our tests of r²SCAN on salts of Pb or Bi, without spin–orbit coupling, the static permittivity was typically 17% from the measured one and up to 68% (12 crystals), and no electronic permittivity under 10 was compared with a measurement."}, "notes": ["r²SCAN can greatly overstate the polar distortion of a salt of Pb or Bi, and the frequencies and the static permittivity may then be well off.", "The indices and the reflectance, at normal incidence, hold well below the gap and above the vibrations, and the polarisability is by Clausius and Mossotti's relation. A single permittivity is a mean over directions, and the single index and the reflectance follow from the mean electronic permittivity. The principal indices are listed lowest first, and the birefringence is their spread.", "Tensors have x along a and y in the plane of a and b, and a Born tensor is that of the atom at its site's listed position, with a row for each direction of the field.", "The listed frequencies are harmonic, at Γ and transverse, with each degenerate set given once. Stability away from Γ wasn't calculated.", "The static permittivity is for a cell that keeps its shape, so it leaves out any part from a piezoelectric strain.", "The remaining notes are on the crystal's structure and ground state.", "Without spin–orbit coupling, the gap in r²SCAN+rVV10 of a compound of Pb, Bi or Po can be far wider than the real one, as it is in PbTe and Bi₂Te₃.", "With spin–orbit coupling a gap in r²SCAN+rVV10 is usually too narrow, so it needn't be nearer the real one than the gap without."], "caution": "Some of these results are doubtful; see the notes after them.", "structure": {"cell": {"a": 4.242, "c": 22.924}, "sites": [["Bi", "3a", 0, 0, 0], ["Au", "3a", 0, 0, 0.4933], ["Se", "3a", 0, 0, 0.5974], ["S", "3a", 0, 0, 0.3946]], "relaxed_in": "r²SCAN+rVV10", "starting_structure": "a calculated one from the Alexandria database"}, "values": {"static_permittivity": 29.7, "electronic_permittivity": 9.52, "ionic_permittivity": 20.2, "refractive_index": 3.09, "principal_refractive_indices": [3.053, 3.053, 3.15], "birefringence": 0.097, "reflectance_below_the_gap": 0.261, "electronic_polarisability_Å3_per_formula_unit": 21.0, "static_permittivity_tensor": [[38.9, 0, 0], [0, 38.9, 0], [0, 0, 11.2]], "electronic_permittivity_tensor": [[9.32, 0, 0], [0, 9.32, 0], [0, 0, 9.92]], "born_charges_e": [{"site": "Bi", "mean": 4.88, "tensor": [[6.04, 0, 0], [0, 6.04, 0], [0, 0, 2.57]]}, {"site": "Au", "mean": -0.43, "tensor": [[-1.06, 0, 0], [0, -1.06, 0], [0, 0, 0.82]]}, {"site": "Se", "mean": -2.02, "tensor": [[-2.2, 0, 0], [0, -2.2, 0], [0, 0, -1.68]]}, {"site": "S", "mean": -2.43, "tensor": [[-2.78, 0, 0], [0, -2.78, 0], [0, 0, -1.72]]}], "infrared_active_frequencies_cm-1": [37, 125, 126, 192, 251, 378], "permittivity_that_each_adds": [15.1, 0.25, 2.82, 1.83, 0.09, 0.09], "other_optical_frequencies_cm-1": [], "highest_polar_longitudinal_frequency_cm-1": 383}, "ground_state": {"method": "r²SCAN+rVV10", "program": "dft", "energy_above_hull_meV_per_atom": 126, "magnetic_order": "none"}, "notes_on_the_results": {"notes": ["Of the 20.2 that the ions add to the mean permittivity, 15.1 comes from the vibration at 37 cm⁻¹ (kinetic energy 57% Au and 42% Bi), 2.82 from that at 126 cm⁻¹ (81% Se and 15% Bi) and 1.83 from that at 192 cm⁻¹ (93% S). The polar vibrations' mean frequency, weighted by what each adds and taken over inverse squares, is 43 cm⁻¹.", "The lowest optical vibration's kinetic energy is 57% Au and 42% Bi, and the highest one's 92% S.", "The stiffness against its softest strain is too small, or too uncertain, to tell whether the structure is mechanically stable.", "Spin–orbit coupling more than halves the gap in r²SCAN+rVV10, so these values, which leave it out, may be far off.", "With so narrow a gap the electronic permittivity can be far off."]}, "run_times": {"this_property": ["r²SCAN+rVV10 finite-difference Γ-point phonons with their ground state (4 atoms, 196 k-points): 25 s on 16 vCPUs (Intel Xeon).", "r²SCAN DFPT permittivity and Born charges with their ground state (4 atoms, 196 k-points, further k-points of its own for the field's response): 42 s on 4 vCPUs (AMD EPYC).", "Together these used 9.5 vCPU-minutes."]}}